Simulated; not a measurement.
{"formula": "La2FeCo3Si4", "space_group": "P-4m2", "property": "Bader charges", "method": {"name": "r²SCAN, with Bader's analysis of the density", "program": "our DFT code", "known_error": "In our tests on over 100 crystals, our DFT code's and VASP's mean charges of an element differed by 0.01 e in the median, and by about 0.3 e at most, in perchlorates, where our DFT code's match a calculation with all the electrons."}, "notes": ["Sites are numbered by element in the order of the structure's list, and are given only where an element's atoms differ by 0.05 e or more.", "A Bader charge is not an oxidation state: in a salt it's usually smaller, and in an alloy it also counts how the atoms share the space.", "Our own script averages the atoms' charges, and gives any maximum of the density on a bond between two like atoms of a non-metal or metalloid to those atoms.", "Electrons between the atoms, as in an electride, count as an atom's unless the density has a maximum there.", "The remaining notes are on the crystal's structure and ground state.", "r²SCAN puts the magnetic metals Cr, Fe and Co too low in energy beside many of their compounds, so one that has been made can seem unstable, most of all where that element is among its competing phases.", "r²SCAN can give a metal moments that are too large, or that the real one lacks, and can choose the wrong order."], "caution": "The crystal's structure or ground state is in some doubt; see the notes after the results.", "structure": {"cell": {"a": 4.047, "c": 10.016}, "sites": [["La", "2g", 0, 0.5, 0.2526], ["Fe", "1a", 0, 0, 0], ["Co", "1b", 0.5, 0.5, 0], ["Co", "1c", 0.5, 0.5, 0.5], ["Co", "1d", 0, 0, 0.5], ["Si", "2g", 0, 0.5, 0.6082], ["Si", "2g", 0, 0.5, 0.888]], "relaxed_in": "r²SCAN", "starting_structure": "a guess, made by putting other elements into another crystal's structure, and relaxing or resizing it with learned potentials"}, "values": {"mean_charges_e": {"La": 1.52, "Fe": -0.17, "Co": -0.48, "Si": -0.35}, "charges_of_unlike_sites_e": {"Co1": -0.43, "Co2": -0.51, "Co3": -0.51, "Si1": -0.26, "Si2": -0.45}, "mean_basin_volumes_Å3": {"La": 20.2, "Fe": 13.6, "Co": 14.1, "Si": 16.9}}, "ground_state": {"method": "r²SCAN", "program": "our DFT code", "energy_above_hull_meV_per_atom": 18, "magnetic_order": "antiferromagnetic", "kind_of_order_is_decided_in_this_method": false}, "notes_on_the_results": {"notes": ["The remaining notes are on the crystal's structure and ground state.", "The magnetic order is undecided, since the lowest states are too close to rank with confidence.", "In its magnetic order, a distortion strains the crystal by up to 0.8%, which is averaged out in the structure that is given."]}, "run_times": {"this_property": ["Our DFT code, r²SCAN single point with Bader charges (20 atoms, 288 k-points, spin-polarised): 3.1 min on 16 vCPUs (AMD EPYC)."]}}